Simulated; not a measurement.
{"formula": "Mg2NiCu5", "space_group": "P4/mmm", "property": "optical response and colour of a metal", "method": {"name": "r²SCAN", "program": "dft", "known_error": "In our tests on 21 metals, its reflectance near 633 nm missed the measured one by 4 percentage points in the median, but by 19 to 28 in copper, TiN and AuAl₂, and in an earlier test by 38 in VN."}, "notes": ["The spectrum is that of independent particles, without local fields or spin–orbit coupling. The free electrons' damping isn't calculated, but taken as 0.1 eV. The transitions between bands are smeared by 0.1 eV, and their lifetimes, which would smooth peaks and dips, are left out.", "A reflectance is a flat surface's at normal incidence, and the colour is that of its mirror reflection in daylight. They and ε are means over polarisations. The film is free-standing and has that mean ε, and the sunlight is AM1.5G. The sphere is far smaller than the wavelength, and a value for a range is a mean over photon energy. The dip is the lowest clear local minimum from 390 to 750 nm, and its place is only rough.", "r²SCAN puts the filled d bands of Cu too high, so any transitions from them begin too low, in a true metal by some tenths of an eV.", "The lowest plasmon is taken as the first energy at which ε₁ rises through zero with an ε₂ under 2, or under 5 if that zero is sharp. The strongest peak of energy loss can lie far higher. Over 8 eV ε₁ often grazes zero, so the plasmon can be many eV wide, and another zero could have counted. Its energy hasn't been tested against measurement."], "caution": "The crystal's structure or ground state is in some doubt; see the notes after the results.", "values": {"unscreened_plasma_energy_of_free_electrons_eV": 6.99, "least_unscreened_plasma_energy_over_polarisations_eV": 6.9, "polarisation_of_plasmon_and_onset": "none, as they are those of the mean ε", "lowest_plasmon_eV": 10.39, "interband_onset_eV": null, "reflectance_percent": {"450 nm": 55, "550 nm": 71, "633 nm": 75, "650 nm": 76}, "permittivity_at_633_nm": {"ε1": -15, "ε2": 12}, "dip_in_reflectance": {"wavelength_nm": 400, "reflectance_percent": 44}, "interband_ε2": {"0.5 eV": 58, "0.75 eV": 31, "1 eV": 24, "1.25 eV": 23, "1.5 eV": 19, "2 eV": 11, "3 eV": 7.0, "5 eV": 5.7}, "plasmonic_quality_−ε1/ε2_at_633_nm": 1.3, "colour_CIELAB": {"L*": 87, "a*": -2, "b*": 13, "C*": 13}, "sunlight_absorbed_by_an_opaque_piece_percent": 25, "daylight_through_a_10_nm_film_percent": 35, "width_of_hyperbolic_range_eV": 0.0, "absorption_of_a_small_sphere_in_water_um2_per_um3": {"400 to 700 nm": 26, "700 to 1350 nm": 3.1}, "mean_interband_ε2_from_800_to_2500_nm": 28}, "structure": {"cell": {"a": 3.705, "c": 7.399}, "sites": [["Mg", "1a", 0, 0, 0], ["Mg", "1d", 0.5, 0.5, 0.5], ["Ni", "1b", 0, 0, 0.5], ["Cu", "1c", 0.5, 0.5, 0], ["Cu", "4i", 0, 0.5, 0.2528]], "relaxed_in": "r²SCAN", "starting_structure": "a calculated one from the Open Quantum Materials Database"}, "ground_state": {"method": "r²SCAN", "program": "dft", "energy_above_hull_meV_per_atom": 80, "magnetic_order": "none"}, "notes_on_the_results": {"notes": ["The free electrons' plasma energy is 6.99 eV (6.9 across c and 7.2 along c). With the transitions between bands, the lowest plasmon lies at 10.39 eV, where the mean ε₁ rises through zero and ε₂, with the free electrons' part, is 1.4.", "Up to 8 eV, the mean ε₂ of the transitions between bands has a local peak of 8.9 at 3.4 eV. It is already over 1 at 0.3 eV, the lowest energy that is looked at, so no onset is given. A clear window, in which it stays under 1 just above the plasmon, is looked for only where the plasmon lies under 5 eV.", "At 633 nm, depending on the polarisation, it reflects 76% across c and 74% along c, a contrast of 2 points.", "The absorption of a small sphere of it in water has no strong, clear peak between 0.5 and 5 eV, but rises to 93 μm² per μm³ by 5 eV. The sphere's plasmon needs ε₁ near −3.5 and a small ε₂.", "The remaining notes are on the crystal's structure and ground state.", "The crystal's relaxation moved far from the starting structure."]}, "run_times": {"this_property": ["r²SCAN single point with independent-particle optics (8 atoms, 576 k-points, 108 bands, k·p interpolation between the k-points): 90 s on 4 vCPUs (AMD EPYC)."]}}